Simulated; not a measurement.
{"formula": "Ta2Nb2Ru", "space_group": "I4/mmm", "property": "electric field gradients and quadrupole couplings", "method": {"name": "r²SCAN", "program": "dft", "known_error": "In our tests on 74 crystals, 83 quadrupole couplings of various elements lay typically 10% from the measured ones, and within 25% four times in five, though small ones can be far off."}, "notes": ["The gradients are for atoms at rest. Vzz is the tensor's principal value of largest size. A coupling is the size of eQVzz/h, for the isotope's tabulated quadrupole moment Q (Stone, IAEA, INDC(NDS)-0833, 2021).", "Spin–orbit coupling is left out, which can move the gradients at and beside Ta. In our tests it moved some heavy elements' by next to nothing, and Bi's in Bi₂Se₃ by over half."], "caution": "Some of these results are doubtful; see the notes after them.", "values": {"sites": {"Ta": {"Vzz_1e21_V_per_m2": null}, "Nb": {"Vzz_1e21_V_per_m2": 5.02, "asymmetry": 0.0, "Vzz_axis": "along c", "isotope": "93Nb", "quadrupole_coupling_size_MHz": 38.8, "highest_NQR_line_MHz": 6.47}, "Ru": {"Vzz_1e21_V_per_m2": -8.31, "asymmetry": 0.0, "isotope": "101Ru", "quadrupole_coupling_size_MHz": 92.4, "highest_NQR_line_MHz": 27.7}}}, "structure": {"cell": {"a": 3.216, "c": 16.413}, "sites": [["Ta", "4e", 0, 0, 0.4036], ["Nb", "4e", 0, 0, 0.2004], ["Ru", "2a", 0, 0, 0]], "relaxed_in": "r²SCAN", "starting_structure": "a calculated one from the Alexandria database"}, "ground_state": {"method": "r²SCAN", "program": "dft", "energy_above_hull_meV_per_atom": 0, "magnetic_order": "none"}, "notes_on_the_results": {"notes": ["In 10²¹ V/m², Vzz comes out as −0.7 (asymmetry 0.00) at Ta. That isn't given as a value, since it changes much with the k-points.", "By Löwdin's projections, Nb's d orbitals hold 4.44 electrons, and dxy + dx²−y² − (dxz + dyz)/2 − dz² is +0.04, with z along the axis of Vzz. These counts move charge from anions to cations, so they compare only between sites with like neighbours, and to about 0.03 electron. A positive imbalance makes Vzz more positive, but uneven p orbitals, which aren't counted, often outweigh it.", "At Ru, a coarser mesh of k-points may change the gradient by up to a quarter, or by 0.04 × 10²¹ V/m² where it is small."]}, "run_times": {"this_property": ["r²SCAN single point with electric field gradients (5 atoms, 5,400 k-points): 8 s on 16 vCPUs (AMD EPYC).", "r²SCAN single point with electric field gradients (5 atoms, 2,304 k-points): 16 s on 4 vCPUs (AMD EPYC).", "r²SCAN single point (5 atoms, 1,125 k-points): 12 s on 4 vCPUs (AMD EPYC).", "Together these used 4.0 vCPU-minutes."]}}